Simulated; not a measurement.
{"formula": "Rb4AgAuSb2", "space_group": "C2/m", "property": "refractive index and optical absorption", "method": {"name": "r²SCAN+rVV10 by independent particles, moved to HSE06's gap, without excitons, local fields, phonons or spin–orbit coupling", "program": "dft", "known_error": "In our tests on 54 crystals with direct gaps over 1.2 eV, it missed the refractive index measured below the gap by 3% on average, while Abbe numbers were about a quarter too high, and absorption near the edge was often only half the measured."}, "notes": ["If p, d or f levels of Au and Sb form a band edge, spin–orbit coupling mixes them, which can brighten a weak or forbidden transition, though not one that parity forbids, and can shrink the spread between polarisations.", "The onsets share the error of HSE06's gap. In our tests on 80 compounds of Cu or Ag, HSE06 missed the measured gap by 0.35 eV on average, and was usually too narrow.", "The remaining notes are on the crystal's structure and ground state.", "The gap in r²SCAN+rVV10 is typically 20 to 30% too narrow, by our tests."], "caution": "Some of these results are doubtful; see the notes after them.", "values": {"refractive_index_at_long_wavelengths": 2.62, "electronic_permittivity": 6.88, "refractive_index_at_589_nm": 3.33, "refractive_index_at_589_nm_by_polarisation": {"along b": 2.78, "at 28° from c": 3.35, "at 29° from a": 3.79}, "birefringence_at_long_wavelengths": 0.554, "birefringence_at_589_nm": 1.007, "abbe_number": null, "onset_of_direct_absorption_at_1_per_μm_eV": 2.22, "onset_above_band_gap_eV": 0.5, "onset_of_direct_absorption_at_10_per_μm_eV": 2.38, "direct_absorption_at_589_nm_per_μm": 0.54, "efficiency_of_an_ideal_solar_cell_0.5_μm_thick_by_direct_absorption_percent": 18.2}, "structure": {"cell": {"a": 8.196, "b": 10.88, "c": 6.551, "beta": 90.51}, "sites": [["Rb", "8j", 0.1587, 0.3308, 0.7459], ["Ag", "2a", 0, 0, 0], ["Au", "2c", 0, 0, 0.5], ["Sb", "4i", 0.258, 0, 0.7504]], "relaxed_in": "r²SCAN+rVV10", "starting_structure": "a calculated one from the Open Quantum Materials Database"}, "ground_state": {"method": "r²SCAN+rVV10", "program": "dft", "energy_above_hull_meV_per_atom": 0, "magnetic_order": "none"}, "notes_on_the_results": {"notes": ["Every transition is moved up by 0.32 eV, which makes the least direct gap 1.75 eV, as in HSE06. The band gap in HSE06 is 1.72 eV, and without phonons nothing is absorbed between the two.", "The transition across r²SCAN+rVV10's least direct gap, at Γ, is weak: its Kane energy 2|p|²/m is 0.39 eV, as a mean over polarisations. The first transition at that point whose mean Kane energy is 1 eV or more lies 0.61 eV higher.", "Direct absorption that is under 1 per μm, but can still matter in a thick piece, begins at the least direct gap of 1.75 eV.", "Some polarisation reaches 1 per μm at 1.79 eV, and at 2.34 eV all of them do, a spread of 0.55 eV. The first polarisation lies along b and the last nearly perpendicular to the ab plane, 90° apart. In between, the strongest absorption falls back to 1.5 per μm, at 2.18 eV.", "Up to 9 eV, the mean ε₂, smoothed by 0.1 eV, has a peak of 15 at 3.1 eV.", "Light of 589 nm lies above the direct gap, so the index there is the real part of a complex one, which we haven't tested and which can change fast with the wavelength. The mean index rises by 0.3940 from 656 to 486 nm, for an Abbe number of 5.9, which doesn't count, since the crystal absorbs at or near those wavelengths.", "Sunlight (AM1.5G) offers 21.9 mA/cm² above the band gap of 1.72 eV, of which a film 500 nm thick on a mirror, with no reflection at its front, absorbs 14.0. With only the radiative loss of a perfect absorber with that gap, a film's efficiency would be 18.2%.", "Spin–orbit coupling, which is left out, narrows the least direct gap by 0.05 eV, and may move the onsets by as much."]}, "run_times": {"this_property": ["HSE06 single point with band energies (8 atoms, 60 k-points, bands at 4 k-points): 13 s on 16 vCPUs (AMD EPYC).", "r²SCAN+rVV10 single point with independent-particle optics (8 atoms, 64 k-points, 102 bands, k·p interpolation between the k-points): 72 s on 4 vCPUs (Intel Xeon).", "r²SCAN+rVV10 single point with independent-particle optics (8 atoms, 64 k-points, 1 k-point for the optics, 15 empty bands): 19 s on 4 vCPUs (AMD EPYC).", "Together these used 9.5 vCPU-minutes."]}}